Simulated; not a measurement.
{"formula": "BaTm2ZnO5", "space_group": "Pnma", "property": "the electronic and static permittivities, Born charges and optical vibrations at Γ", "method": {"name": "a repeat of the dielectric response, starting from the crystal as relaxed in r²SCAN", "program": "VASP 6.6.1", "run_in": "r²SCAN", "the_first_calculation_was_run_in": "r²SCAN", "as_run": ["VASP calculated the response to a field from finite fields, and the vibrations at Γ from displacements in r²SCAN, for the crystal as our DFT code relaxed it."], "by_quantity": ["birefringence: r²SCAN, of the electrons alone, at long wavelengths; in size", "refractive index: r²SCAN, of the electrons alone, at long wavelengths"], "the_first_calculation_in_general": "Perturbation theory gives the electronic permittivity and, except in most magnets, the Born charges. Where it can't take the ground state's functional, another stands in. Harmonic vibrations give the ions' part. Against measurements, r²SCAN's electronic permittivity was typically 5% off (HSE06's 2%), at worst 31% high or 66% low, and the top frequency 3%. Across 120 crystals, r²SCAN's static permittivity was typically 4% off below 20, and 21% above. Our DFT code gives the electrons' response and force constants. A repeat uses VASP. Our own scripts take slopes where runs give only forces or Berry phases, impose symmetry and sum rules, find the modes, and apply Gonze and Lee's formulas.", "caveats": ["VASP's response to a field is on a fixed k-mesh, and unlike our DFT code's has no test of its own error.", "Our PAW files hold the 4f electrons of Tm in the core, as those of a trivalent ion, so its 4f moments and levels are left out unless a method treats that shell by name."]}, "notes": ["VASP calculated the response to a field from finite fields, and the vibrations at Γ from displacements in r²SCAN, for the crystal as our DFT code relaxed it.", "VASP's response to a field is on a fixed k-mesh, and unlike our DFT code's has no test of its own error. We set its finite fields up to 2.5 times as strong as those from which VASP warns of tunnelling.", "The f projector that our DFT code uses for Tm was set by agreement with VASP, so the two codes aren't wholly independent here."], "structure": {"cell": {"a": 12.168, "b": 5.64, "c": 6.968}, "sites": [["Ba", "4c", 0.1008, 0.25, 0.0781], ["Tm", "4c", 0.2079, 0.25, 0.6213], ["Tm", "4c", 0.4256, 0.25, 0.9012], ["Zn", "4c", 0.349, 0.25, 0.3092], ["O", "4c", 0.3979, 0.25, 0.5787], ["O", "8d", 0.0659, 0.5006, 0.6639], ["O", "8d", 0.2246, 0.5004, 0.3617]], "relaxed_in": "r²SCAN", "starting_structure": "a measured one from the Crystallography Open Database"}, "values": {"electronic_permittivity": 4.17, "static_permittivity": 18.1, "refractive_index": 2.042, "birefringence": 0.017, "lowest_optical_vibration_at_Γ_in_cm⁻¹": 54, "highest_vibration_at_Γ_without_the_longitudinal_shift_in_cm⁻¹": 623, "highest_vibration_at_Γ_with_the_longitudinal_shift_in_cm⁻¹": 623}, "notes_on_the_results": {"notes": ["Electronic permittivity ε∞, with the ions held: 4.21 along a, 4.17 along b and 4.13 along c, with a mean of 4.17. Well below the gap and above the vibrations, the mean gives a refractive index of 2.042, and the birefringence is 0.017.", "Born charges in e, as means over directions, with their range over an element's sites: Ba +2.77, Tm +3.67 to +3.78, Zn +2.07, O −2.49 to −2.41.", "Static permittivity, with the ions free and the cell held: 17.2 along a, 19.4 along b and 17.7 along c, with a mean of 18.1. Of the 13.9 that the ions add to the mean, 2.00 comes from the vibration at 282 cm⁻¹ (kinetic energy 80% O and 12% Tm), 1.73 from that at 224 cm⁻¹ (87% O and 12% Zn) and 1.57 from that at 297 cm⁻¹ (79% O and 17% Zn). The lowest vibration that adds 0.1 or more is at 92 cm⁻¹ (63% Ba and 33% Tm), and adds 0.26. The polar vibrations' mean frequency, weighted by what each adds and taken over inverse squares, is 184 cm⁻¹.", "Optical vibrations at Γ, without the longitudinal shift, run from 54 to 623 cm⁻¹, and number 105. The lowest one's kinetic energy is 54% Tm, 20% Ba and 16% O, and the highest one's 99% O. With the field that a long polar wave brings, the polar vibrations reach 620 cm⁻¹ at most, so the highest frequency is still the 623 of one that isn't polar."]}, "run_times": {"this_calculation": ["VASP, r²SCAN finite-field permittivity and Born charges with their ground state (36 atoms, 32 k-points): 2.8 h on 16 vCPUs (Intel Xeon).", "VASP, r²SCAN forces in one displaced cell for Γ phonons, 32 runs (36 atoms, 24 k-points): 3.9 to 12 min each on 16 vCPUs, summing to 3.7 h.", "Together these used 105 vCPU-hours."]}}